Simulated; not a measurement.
{"formula": "K3Sc3SnS8", "space_group": "R-3m", "property": "band gap", "method": {"name": "HSE06, without phonons or spin–orbit coupling, but for the values that name the coupling", "program": "dft", "known_error": "In our tests on 150 semiconductors to which it gave 1 to 4 eV, HSE06 missed the measured gap by 0.3 eV on average, and was up to about 1 eV too narrow in ionic ones."}, "notes": ["The change that spin–orbit coupling makes to the gap is from HSE06 made self-consistent with it."], "values": {"band_gap_eV": 1.51, "gap_type": "direct", "valence_top_at": "Γ", "conduction_bottom_at": "Γ", "least_direct_gap_eV": 1.51, "band_gap_with_spin_orbit_eV": 1.48, "least_direct_gap_with_spin_orbit_eV": 1.48}, "structure": {"cell": {"a": 7.56, "c": 22.256}, "sites": [["K", "9d", 0.5, 0, 0.5], ["Sc", "9e", 0.5, 0, 0], ["Sn", "3a", 0, 0, 0], ["S", "6c", 0, 0, 0.27], ["S", "18h", 0.1654, 0.8346, 0.0637]], "relaxed_in": "r²SCAN", "starting_structure": "a calculated one from the Alexandria database"}, "ground_state": {"method": "r²SCAN", "program": "dft", "energy_above_hull_meV_per_atom": 3, "band_gap_eV": 0.94, "band_gap_with_spin_orbit_eV": 0.91, "magnetic_order": "none"}, "run_times": {"this_property": ["HSE06 single point with band energies (15 atoms, 50 k-points, bands at 2 k-points): 18 s on 16 vCPUs (AMD EPYC).", "HSE06 single point (15 atoms, 16 k-points): 13 s on 16 vCPUs (Intel Xeon).", "HSE06+SOC single point (15 atoms, 16 k-points): 72 s on 16 vCPUs (Intel Xeon).", "Together these used 27 vCPU-minutes."]}}